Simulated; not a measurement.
{"property": "hyperfine couplings of a paramagnetic defect, as ESR and ENDOR would see them", "host": "α-quartz SiO₂", "formula": "SiO2", "defect": "C on a site of O next to Sn on a site of Si", "symbol": "C_O–Sn_Si", "charge": 1, "spin_S": "1/2", "method": "Every coupling is calculated by DFT, and not measured, in the plane-wave PAW program VASP 6.6.1 (a patched build), with the tensors as in Szász, Hornos, Marsman and Gali (Phys. Rev. B 88, 075202). Each is under its method's name: the screened hybrid HSE06; DD-PBE0, an unscreened hybrid with a share of 1/ε∞ = 0.417 of exact exchange (with ε∞ from r²SCAN in our DFT code); the meta-GGA r²SCAN; or the GGA PBEsol. With less exact exchange a trapped carrier tends to spread further. The cell has 144 sites, on r²SCAN's lattice from our DFT code, with the Γ point alone, a cutoff of 400 eV and the PAW files C, O, Si_GW and Sn_d_GW. The starting structure and the spin came from an earlier search over sites, shapes and spins, in r²SCAN and HSE06 in our DFT code. HSE06 relaxed it at that spin, aiming at forces under 0.05 eV/Å. Each method was then made self-consistent at that one structure and spin, from HSE06's orbitals. The contact term includes VASP's perturbative term for the core's polarisation at C and O, which VASP finds with a GGA's potential in every method. It leaves out the frozen core's polarisation at Si and Sn. The calculation is scalar-relativistic, with no spin–orbit coupling, and so has no g shift and no orbital term. It has no vibrations either. Nuclear spins, moments and abundances are from EasySpin's table, after Stone (IAEA INDC(NDS)-0658 and 0650).", "lab_check": "For nuclei other than transition-metal guests' own, the method passed its check against 73 measured couplings of 45 centres: HSE06's median error in a coupling's size was 7%, with 65 within 30%. DD-PBE0's was 7%, r²SCAN's 10% and PBEsol's 19%. HSE06's median error in 16 measured quadrupole couplings' sizes was 8%, and 58 of 71 centres had the point group of their source's model. Signs weren't checked, and many of the measured values were read from abstracts or from others' tables. Another 8 measured centres have no finished calculation.", "known_error": "In tests in HSE06 on a few centres, the largest coupling of the atom with the most spin changed by up to 7% in a cell twice as large (5 centres, in SiC, AlN, Si₃N₄ and HfO₂), by up to 3% with a higher cutoff and finer grids (9 centres), and by under 1% when relaxed further (10). In the first two of those tests, weaker couplings changed by up to 11% and 6%. All of those were at the Γ point. For five more centres in smaller cells of InGaZnO₄, In₂O₃ and ZnO, three of them at a mean-value point, the higher cutoff and finer grids changed none by over 4%. In narrower gaps the spin reaches further, and the errors are larger: for Se⁺ in Si, in PBEsol, 512 sites on a mesh changed the nearest Si's coupling by about 20%, and a weaker one by over a factor of two. Each PAW file was tested on a few small radicals or free ions, against all-electron X2C in PySCF in the same functional, with the coupling's operator by our own code. Each isotope below has VASP's error in a for the worst test with s-like spin, and for the worst with pure p or d spin, whose a comes from polarisation alone, where there was such a test. Those errors are percentages of the all-electron HSE06 value, and a positive one lies on the side away from zero. With p or d spin, much of r²SCAN's and PBEsol's difference from HSE06 in a is this error in the core's treatment, so b and the atoms' spins compare the functionals more fairly. The field gradients weren't tested in that way. Quadrupole couplings of B, Zn, Ga, Ge and In may be somewhat off. Searching 61 defects again, with three times the random moves, found a lower state at 7 of their 183 stable charges (4%).", "definitions": "Couplings are for H = S·A·I, with the state's whole spin S, and include the sign of the isotope's magnetic moment. The isotropic part a is the contact term. The axial part b is half of the dipolar principal value of largest size, so an axial tensor has a + 2b along its axis and a − b across it. At g = 2, 28.0 MHz splits a line by 1 mT. Vzz is the electric field gradient's principal value of largest size, and η is |Vxx − Vyy|/|Vzz|. In the methods other than HSE06, b and Vzz are from the principal values whose axes lie nearest to HSE06's. An atom's spin is the net spin, in electrons, of all the space that is nearer to it than to any other atom, so a vacancy's is shared among its neighbours. The parts by angular momentum are those within its PAW sphere, which misses much of a diffuse orbital and can take in some of a neighbour's. Places are in Å from the defect's middle. They and the axes are in the Cartesian frame of the primitive cell below. A small v is a vacancy.", "notes": ["In the search this charge was never the lowest, at any Fermi level in the gap, so it would be seen only out of equilibrium, as after light or irradiation."], "structure_in_HSE06": {"in_words": "One O lies between the sites, with 1 C at 1.42 Å, 1 Si at 1.70 Å and 1 Sn at 2.30 Å. One C lies 0.84 Å from a 2-fold site of O, with 2 O at 1.36 to 1.42 Å and 1 Si at 1.97 Å. One Sn lies between the sites, with 2 O at 1.97 to 2.30 Å. A 4-fold site of Si is empty, 1.41 Å from the O, 1.29 Å from the C and 1.83 Å from the Sn. A 2-fold site of O is empty, 1.10 Å from the O, 2.25 Å from the C and 1.65 Å from the Sn. The two empty sites are 1.61 Å apart. A host's atom between the sites, with an empty site beside it, has sometimes just swung aside, with its bonds whole.", "atoms_as_element_x_y_z_spin": ["O 0.22 0.28 0.75 0.06", "C 1.43 -0.29 0.26 0.72", "Sn -1.45 -0.35 -0.70 0.02", "O 1.63 0.07 -1.03 0.10", "Si -0.35 1.72 1.45 0.01", "O -0.44 -2.02 -0.97 0.01", "Si 1.85 -2.05 1.06 0.03", "O -0.89 2.74 0.34 0.00", "O 0.66 -2.50 2.07 0.00", "O 0.60 1.68 -2.97 0.00"]}, "spin_on_all_atoms_by_element": {"HSE06": {"C": 0.72, "O": 0.21, "Si": 0.05, "Sn": 0.02}, "DD-PBE0": {"C": 0.75, "O": 0.2, "Si": 0.04, "Sn": 0.02}, "r²SCAN": {"C": 0.72, "O": 0.21, "Si": 0.04, "Sn": 0.02}, "PBEsol": {"C": 0.66, "O": 0.24, "Si": 0.06, "Sn": 0.03}}, "isotopes": {"¹³C": {"I": "1/2", "γ/2π_MHz/T": 10.708, "natural_abundance_percent": 1.07, "tests_on_radicals": {"with s-like spin": {"all_electron_a_in_HSE06_MHz": 288, "VASP's_error_percent": {"HSE06": 1, "r²SCAN": 9, "PBEsol": 5}}, "with pure p spin": {"all_electron_a_in_HSE06_MHz": 83.2, "VASP's_error_percent": {"HSE06": 5, "r²SCAN": 40, "PBEsol": 19}}, "VASP's_error_in_b_in_HSE06_percent": 3}}, "¹¹⁹Sn": {"I": "1/2", "γ/2π_MHz/T": -15.966, "natural_abundance_percent": 8.59, "tests_on_radicals": {"with s-like spin": {"all_electron_a_in_HSE06_MHz": -4108, "VASP's_error_percent": {"HSE06": -2, "r²SCAN": -3, "PBEsol": 4}}, "with pure p spin": {"all_electron_a_in_HSE06_MHz": -1134, "VASP's_error_percent": {"HSE06": -9, "r²SCAN": -22, "PBEsol": 8}}, "VASP's_error_in_b_in_HSE06_percent": 0}}, "¹⁷O": {"I": "5/2", "γ/2π_MHz/T": -5.774, "Q_barn": -0.0256, "natural_abundance_percent": 0.038, "tests_on_radicals": {"with s-like spin": {"all_electron_a_in_HSE06_MHz": -275, "VASP's_error_percent": {"HSE06": 3, "r²SCAN": 15, "PBEsol": 6}}, "with pure p spin": {"all_electron_a_in_HSE06_MHz": -58.8, "VASP's_error_percent": {"HSE06": 5, "r²SCAN": 69, "PBEsol": 19}}, "VASP's_error_in_b_in_HSE06_percent": 2}}, "²⁹Si": {"I": "1/2", "γ/2π_MHz/T": -8.465, "natural_abundance_percent": 4.6832, "tests_on_radicals": {"with s-like spin": {"all_electron_a_in_HSE06_MHz": -416, "VASP's_error_percent": {"HSE06": 1, "r²SCAN": -5, "PBEsol": 2}}, "with pure p spin": {"all_electron_a_in_HSE06_MHz": -145, "VASP's_error_percent": {"HSE06": 3, "r²SCAN": -15, "PBEsol": 8}}, "VASP's_error_in_b_in_HSE06_percent": -1}}}, "about_the_shells": "No symmetry was imposed on the runs. The approximate point group has those of the crystal's operations that keep the nearby atoms within 0.07 Å (0.2 Å in a flexible network, if its bonds match), and the main spins and their couplings within 15%, in HSE06 or on a mesh if one was run. Spins and tensors are averaged over it, since the supercell and its k-point often have less symmetry than the defect. Where they split like nuclei by more than that, the group found is too low. A shell is the nuclei of one element that lie about as far from the defect's middle and whose principal values match within about 5% of the largest, by symmetry or by chance. Its values are their mean, and its place, neighbours and axis are those of one of them. Only the defect's own atoms, those with the most spin and the most strongly coupled are given, and none that lies nearly as close to the defect's image in the next cell. The values are for one frozen structure, whose spin can be gathered on fewer atoms than ESR finds. A real centre that hops or tunnels between like distortions shows their average, and one on another of the host's sites may differ.", "approximate_point_group": "C1", "shells": [{"nucleus": "¹³C", "count": 1, "role": "the defect's own and the one with the most spin in HSE06", "place_Å": "1.43 -0.29 0.26", "neighbours": "2 O at 1.36 to 1.42 Å and 1 Si at 1.97 Å", "spin_on_each_atom": {"HSE06": 0.721, "DD-PBE0": 0.746, "r²SCAN": 0.723, "PBEsol": 0.664}, "spin_in_its_sphere_in_HSE06": {"s": 0.04, "p": 0.393}, "isotropic_a_MHz": {"HSE06": 196, "DD-PBE0": 223, "r²SCAN": 252, "PBEsol": 147}, "core's_part_of_a_in_HSE06_MHz": -88.2, "axial_b_MHz": {"HSE06": 77.4, "DD-PBE0": 79.5, "r²SCAN": 80.6, "PBEsol": 70.4}, "principal_values_in_HSE06_MHz": [351, 119, 118], "axis_of_b_in_HSE06": "0.64 0.62 0.45"}, {"nucleus": "¹¹⁹Sn", "count": 1, "role": "the defect's own", "place_Å": "-1.45 -0.35 -0.70", "from_the_nearest_atom_with_the_most_spin_Å": 3.03, "neighbours": "2 O at 1.97 to 2.30 Å", "spin_on_each_atom": {"HSE06": 0.021, "DD-PBE0": 0.017, "r²SCAN": 0.024, "PBEsol": 0.032}, "spin_in_its_sphere_in_HSE06": {"s": 0.003, "p": 0.018}, "isotropic_a_MHz": {"HSE06": -81.9, "DD-PBE0": -64.2, "r²SCAN": -44.6, "PBEsol": -154}, "axial_b_MHz": {"HSE06": -37.8, "DD-PBE0": -32.3, "r²SCAN": -43.4, "PBEsol": -52.4}, "principal_values_in_HSE06_MHz": [-158, -48.0, -40.2], "axis_of_b_in_HSE06": "0.75 0.10 0.65"}, {"nucleus": "¹⁷O", "count": 1, "role": "the defect's own", "place_Å": "0.22 0.28 0.75", "from_the_nearest_atom_with_the_most_spin_Å": 1.42, "neighbours": "1 C at 1.42 Å, 1 Si at 1.70 Å and 1 Sn at 2.30 Å", "spin_on_each_atom": {"HSE06": 0.056, "DD-PBE0": 0.053, "r²SCAN": 0.054, "PBEsol": 0.059}, "spin_in_its_sphere_in_HSE06": {"p": 0.029}, "isotropic_a_MHz": {"HSE06": -1.07, "DD-PBE0": -1.71, "r²SCAN": -10.5, "PBEsol": 2.08}, "core's_part_of_a_in_HSE06_MHz": 5.95, "axial_b_MHz": {"HSE06": -9.63, "DD-PBE0": -9.74, "r²SCAN": -9.27, "PBEsol": -9.36}, "principal_values_in_HSE06_MHz": [-20.3, 9.13, 7.98], "axis_of_b_in_HSE06": "0.77 0.56 0.29", "quadrupole_coupling_eQVzz/h_MHz": {"HSE06": -8.72, "DD-PBE0": -8.88, "r²SCAN": -8.58, "PBEsol": -8.22}, "η_in_HSE06": 0.62}, {"nucleus": "¹⁷O", "count": 1, "place_Å": "1.63 0.07 -1.03", "from_the_nearest_atom_with_the_most_spin_Å": 1.36, "neighbours": "1 C at 1.36 Å and 1 Si at 1.68 Å", "spin_on_each_atom": {"HSE06": 0.102, "DD-PBE0": 0.095, "r²SCAN": 0.099, "PBEsol": 0.113}, "spin_in_its_sphere_in_HSE06": {"s": 0.001, "p": 0.071}, "isotropic_a_MHz": {"HSE06": -8.76, "DD-PBE0": -11.2, "r²SCAN": -19.2, "PBEsol": -2.04}, "core's_part_of_a_in_HSE06_MHz": 13.7, "axial_b_MHz": {"HSE06": -18.8, "DD-PBE0": -18.4, "r²SCAN": -18.3, "PBEsol": -19.3}, "principal_values_in_HSE06_MHz": [-46.4, 11.0, 9.11], "axis_of_b_in_HSE06": "0.62 0.57 0.54", "quadrupole_coupling_eQVzz/h_MHz": {"HSE06": -9.93, "DD-PBE0": -10.1, "r²SCAN": -9.84, "PBEsol": -9.34}, "η_in_HSE06": 0.27}, {"nucleus": "²⁹Si", "count": 1, "place_Å": "-0.35 1.72 1.45", "from_the_nearest_atom_with_the_most_spin_Å": 2.93, "neighbours": "4 O at 1.59 to 1.70 Å", "spin_on_each_atom": {"HSE06": 0.007, "DD-PBE0": 0.007, "r²SCAN": 0.008, "PBEsol": 0.008}, "spin_in_its_sphere_in_HSE06": {"s": 0.002, "p": 0.004, "d": 0.002}, "isotropic_a_MHz": {"HSE06": -23.2, "DD-PBE0": -21.4, "r²SCAN": -25.0, "PBEsol": -26.0}, "axial_b_MHz": {"HSE06": -2.0, "DD-PBE0": -1.94, "r²SCAN": -2.03, "PBEsol": -2.08}, "principal_values_in_HSE06_MHz": [-27.2, -21.2, -21.1], "axis_of_b_in_HSE06": "0.67 -0.66 -0.32"}, {"nucleus": "²⁹Si", "count": 1, "place_Å": "1.87 1.42 -2.00", "from_the_nearest_atom_with_the_most_spin_Å": 2.87, "neighbours": "4 O at 1.60 to 1.68 Å", "spin_on_each_atom": {"HSE06": 0.01, "DD-PBE0": 0.009, "r²SCAN": 0.011, "PBEsol": 0.013}, "spin_in_its_sphere_in_HSE06": {"s": 0.002, "p": 0.004, "d": 0.003}, "isotropic_a_MHz": {"HSE06": -17.4, "DD-PBE0": -15.1, "r²SCAN": -19.2, "PBEsol": -21.3}, "axial_b_MHz": {"HSE06": -2.2, "DD-PBE0": -2.06, "r²SCAN": -2.25, "PBEsol": -2.42}, "principal_values_in_HSE06_MHz": [-21.8, -15.3, -15.1], "axis_of_b_in_HSE06": "0.24 -0.44 0.86"}, {"nucleus": "¹⁷O", "count": 1, "place_Å": "2.06 -3.26 0.00", "from_the_nearest_atom_with_the_most_spin_Å": 3.04, "neighbours": "2 Si at 1.62 Å", "spin_on_each_atom": {"HSE06": 0.006, "DD-PBE0": 0.005, "r²SCAN": 0.006, "PBEsol": 0.008}, "spin_in_its_sphere_in_HSE06": {"s": 0.001, "p": 0.004}, "isotropic_a_MHz": {"HSE06": -9.48, "DD-PBE0": -8.6, "r²SCAN": -9.98, "PBEsol": -11.3}, "core's_part_of_a_in_HSE06_MHz": 0.44, "axial_b_MHz": {"HSE06": -1.08, "DD-PBE0": -1.03, "r²SCAN": -1.16, "PBEsol": -1.18}, "principal_values_in_HSE06_MHz": [-11.6, -8.49, -8.31], "axis_of_b_in_HSE06": "-0.50 0.86 -0.15", "quadrupole_coupling_eQVzz/h_MHz": {"HSE06": -6.15, "DD-PBE0": -6.26, "r²SCAN": -5.91, "PBEsol": -5.83}, "η_in_HSE06": 0.07}, {"nucleus": "¹⁷O", "count": 1, "place_Å": "-0.44 -2.02 -0.97", "from_the_nearest_atom_with_the_most_spin_Å": 2.83, "neighbours": "1 Si at 1.61 Å and 1 Sn at 1.97 Å", "spin_on_each_atom": {"HSE06": 0.009, "DD-PBE0": 0.009, "r²SCAN": 0.009, "PBEsol": 0.01}, "spin_in_its_sphere_in_HSE06": {"s": 0.001, "p": 0.001}, "isotropic_a_MHz": {"HSE06": -10.2, "DD-PBE0": -9.63, "r²SCAN": -11.4, "PBEsol": -11.6}, "core's_part_of_a_in_HSE06_MHz": -0.03, "axial_b_MHz": {"HSE06": -0.58, "DD-PBE0": -0.58, "r²SCAN": -0.65, "PBEsol": -0.62}, "principal_values_in_HSE06_MHz": [-11.3, -9.68, -9.5], "axis_of_b_in_HSE06": "0.43 0.64 0.64", "quadrupole_coupling_eQVzz/h_MHz": {"HSE06": -3.64, "DD-PBE0": -3.72, "r²SCAN": -3.42, "PBEsol": -3.41}, "η_in_HSE06": 0.48}], "agreement_between_methods": {"about": "Each is against HSE06. The overlap is 1 − Σ|s − s′|/Σ(|s| + |s′|) over all atoms, and is 1 where their spins are the same. The counts and the mean are over the shells above that have a principal value of 5 MHz or more in HSE06, and the mean is of the changes' sizes, in the principal value whose axis lies nearest to that of HSE06's largest.", "DD-PBE0": {"overlap_of_the_atoms'_spins": 0.97, "shells_with_the_same_sign_of_a": "8 of 8", "same_strongest_shell": true, "mean_change_in_the_largest_principal_value_percent": 8}, "r²SCAN": {"overlap_of_the_atoms'_spins": 0.99, "shells_with_the_same_sign_of_a": "8 of 8", "same_strongest_shell": true, "mean_change_in_the_largest_principal_value_percent": 16}, "PBEsol": {"overlap_of_the_atoms'_spins": 0.94, "shells_with_the_same_sign_of_a": "7 of 8", "same_strongest_shell": true, "mean_change_in_the_largest_principal_value_percent": 22}}, "host_crystal": {"space_group": "P3_221", "primitive_cell_Å": ["4.9192 0.0000 0.0000", "-2.4596 4.2602 0.0000", "0.0000 0.0000 5.4160"], "supercell_matrix": [[-2, 1, 0], [-2, -3, 0], [2, 1, 2]], "nearest_image_Å": 13}, "run_times": ["a rough start in PBEsol or PBEsol+U, an HSE06 relaxation, and the couplings in HSE06 and then in the three other methods, in VASP (144 atoms): 6,585 s on 16 vCPUs (AMD EPYC)."]}